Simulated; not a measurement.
{"step": "SiN* → N* + Si*", "face": "Rh(211)", "about": "Part of a survey of atoms and small clusters of C, B, Si and P, some with N or O, which a precursor or co-reactant might leave in the thermal atomic layer deposition of Rh on itself. The slab was cut from the crystal at rev-vdW-DF2's lattice (a = 3.811 Å), and is 8.4 Å thick, with its lowest 50% of atoms held. It has (111) terraces three atoms wide, between (100) steps. In rev-vdW-DF2's tests of this slab with Cl, CO and an adatom, a finer k-mesh than the energies' moved an energy of adsorption by up to 0.02 eV (1.3%), a wider cell (where the site was the same) by 0.006 eV (0.4%), and more held layers by 0.03 eV (1.7%), where the percentages are of those energies' mean size. The clean slab has no moment in rev-vdW-DF2, but r²SCAN+rVV10 has a magnetic state that is 2 meV an atom lower, which isn't used.", "method": "Plane-wave PAW DFT in our DFT code. rev-vdW-DF2 made the structures and vibrations, from starts that learned potentials proposed, and r²SCAN+rVV10, optB88-vdW and RPBE are single points on those structures. optB88-vdW is close kin to rev-vdW-DF2, so their agreement shows little, and RPBE has no dispersion, so it binds large fragments too weakly. A star marks what is adsorbed. Each fragment is alone in its cell on a clean face, where a film that grows is crowded and rough. Energies are electronic, with no zero-point energy unless they say so. The slab is Rh72, with its lowest 36 atoms held, in a cell of 1.07 nm² by 22.5 Å, with a dipole correction. Its k-mesh is 2×2 shifted for structures and 3×3 for energies, which are extrapolated from a Gaussian smearing of 0.2 eV. Each energy had a search for lower electronic states. rev-vdW-DF2's also tested for a magnet, and the other methods have spin only where it found one. Wavenumbers are with the slab held still, so by the reduced mass the stretch of a bond to one of its atoms is too low, by up to about half where that atom is much the lighter. Reactants and products are each at their lowest found, and apart, from runs that aren't among those timed here. Atoms count as bonded within 1.22 times the sum of their covalent radii plus 0.1 Å, and hollows of different stacking aren't told apart.", "search": "The learned potential PET-MAD began 18 scans and 40 guesses with the bonds half made, and refined the lowest, which it also tried at 24 other places. Another learned potential climbed from 32 copies of the lowest tops. DFT tried 2 of the lowest paths, and a lower one may exist. Moves between sites and conformers are taken to be faster than the step. One calculator jumped between all these structures, which is the likely cause of any warning on its trajectory's energy.", "known_errors": ["Against 15 barriers of small molecules on Ru, Rh, Ir and NiAl, derived from measurements (three are those of functionals that match molecular beams, one of them RPBE), the mean absolute error was 0.41 eV (46% of the mean size) in rev-vdW-DF2, 0.50 (55%) in r²SCAN+rVV10, 0.35 (39%) in optB88-vdW and 0.16 (18%) in RPBE. On average rev-vdW-DF2 put the 7 from the gas 0.56 eV (77%) too low, the 5 splittings on the surface 0.29 eV (31%) too low and the 3 recombinations 0.28 eV (22%) too high. In rev-vdW-DF2, 29 differences between them of over 0.2 eV (0.87 on average) were 58% off, and 86% had the right sign. So rev-vdW-DF2 missed our pass mark (0.2 eV and 25%, with differences under 50% off and 85% right in sign). RPBE met it. Trends between faces are barely tested. No measured case had a halogen, a precursor or a large ligand, or was on Mo or a silicide.", "No measured case had B, Si, P, a bare cluster or a C–C scission, and the error in an energy of formation grows with each atom.", "A random 162 steps were searched again on PET-MAD alone, about three times as hard and from another seed. In rev-vdW-DF2 its top was over 0.1 eV lower (about 14% of a typical barrier) in 24, and that much higher in 11. Only 10 of the lower ones were converged saddles that lead to the products, and those were at most 0.5 eV lower.", "As a test of the program alone, VASP made r²SCAN+rVV10 single points on the same structures for 1099 steps of smaller fragments without spin. Its barriers differed from our DFT code's by a mean 0.004 eV (0.6% of their mean size), and by at most 0.03."], "outcome": "The top is a saddle that was converged on DFT's forces, with a negative curvature along its mode. DFT relaxations from its two sides gave the structures before and after it. Those could stop at 0.05 eV/Å, so either may be a shelf and no true minimum.", "top_above_the_reactants_eV": {"rev-vdW-DF2": 0.77, "r²SCAN+rVV10": 0.89, "optB88-vdW": 0.77, "RPBE": 0.72, "range": "0.17 eV, 22% of their mean size (0.12 eV without RPBE)"}, "reaction_energy_eV": {"rev-vdW-DF2": -0.61, "r²SCAN+rVV10": -0.66, "optB88-vdW": -0.56, "RPBE": -0.57, "range": "0.10 eV, 17% of their mean size (0.10 eV without RPBE)", "signs": "agree"}, "rates": {"about": "By transition-state theory, at kT/h over the highest in free energy of the top and the two sides, with no tunnelling, diffusion or count of equivalent paths. Where two fragments meet, a constant is per site, and is to be multiplied by both coverages. The adsorbate's atoms vibrate harmonically on a rigid slab, with imaginary modes and those under 50 cm⁻¹ raised to that, which understates the entropy of what is loosely bound.", "°C": [200, 300, 400], "forward": {"rev-vdW-DF2_zero_point_change_to_the_top_eV": -0.03, "rev-vdW-DF2_prefactor_over_the_top_at_300_°C_per_s": "8.7e+12", "log10_rate_constant_per_s": {"rev-vdW-DF2": [5.0, 6.4, 7.4], "r²SCAN+rVV10": [3.7, 5.4, 6.5], "optB88-vdW": [5.0, 6.4, 7.4], "RPBE": [5.5, 6.9, 7.8], "range": [1.8, 1.5, 1.3], "range_without_RPBE": [1.3, 1.0, 0.9]}}, "backward": {"rev-vdW-DF2_zero_point_change_to_the_top_eV": -0.03, "rev-vdW-DF2_prefactor_over_the_top_at_300_°C_per_s": "1.0e+13", "log10_rate_constant_per_s": {"rev-vdW-DF2": [-1.4, 1.1, 2.9], "r²SCAN+rVV10": [-3.3, -0.4, 1.6], "optB88-vdW": [-0.9, 1.6, 3.3], "RPBE": [-0.5, 1.9, 3.6], "range": [2.8, 2.3, 2.0], "range_without_RPBE": [2.4, 2.0, 1.7]}}}, "in_rev-vdW-DF2": {"apart": {"SiN*": "N to 2 Rh; Si to 5 Rh", "N*": "N to 3 Rh", "Si*": "Si to 5 Rh"}, "along_the_path": {"before": {"eV_against_the_top_on_the_structures_mesh": -0.8, "parting_N1–Si2_Å": 1.76, "bonded": "N to 2 Rh; Si to 5 Rh"}, "top": {"eV_against_the_top_on_the_structures_mesh": 0.0, "parting_N1–Si2_Å": 2.73, "bonded": "N to 2 Rh; Si to 5 Rh"}, "after": {"eV_against_the_top_on_the_structures_mesh": -1.13, "parting_N1–Si2_Å": 3.27, "bonded": "N to 3 Rh; Si to 5 Rh"}}, "at_the_top": {"bonds_to_the_slab_Å": {"N1–Rh(s)": [1.81, 1.81], "Si2–Rh(s)": [2.35, 2.35, 2.35, 2.77, 2.77]}, "bader_charge_e": 0.12, "bader_charges_e": {"N1": -0.61, "Si2": 0.74}, "work_function_eV": {"clean": 5.15, "with_it": 5.31}, "d_band_centre_of_the_bonded_atoms_when_clean_eV": -1.76, "largest_move_of_a_slab_atom_Å": 0.19, "wavenumbers_cm-1": "172i 181 191 306 539 593", "structure_Å": "N1 0.00 0.00 1.31; Si2 1.65 2.02 0.52; Rh(s) 1.24 -0.70 0.18; Rh(s) -0.93 1.07 0.18; Rh(s) 0.48 2.78 -1.37; Rh(s) 2.63 1.02 -1.37; Rh(s) 2.96 3.62 -0.61"}}, "run_times": ["a search for a fragment's poses with the learned potential PET-MAD (74 atoms): 167 s on 16 vCPUs (Intel Xeon).", "a search for a step's saddles with the learned potential PET-MAD (74 atoms): 1,166 s on 16 vCPUs (Intel Xeon).", "rev-vdW-DF2 search for a saddle and its ends in our DFT code, with the learned potential PET-MAD choosing the steps (74 atoms): 646 s on 16 vCPUs (Intel Xeon).", "rev-vdW-DF2 relaxation of a slab in our DFT code (72 atoms): 34 s on 16 vCPUs (AMD EPYC).", "rev-vdW-DF2 single point on a slab in our DFT code, with a search for lower electronic states, 3 runs (72 to 74 atoms): 15 to 317 s each on 16 vCPUs (AMD EPYC).", "r²SCAN+rVV10 single point on a slab in our DFT code, with a search for lower electronic states, 2 runs (72 to 74 atoms): 139 to 175 s each on 16 vCPUs (AMD EPYC).", "optB88-vdW single point on a slab in our DFT code, with a search for lower electronic states, 2 runs (72 to 74 atoms): 33 to 49 s each on 16 vCPUs (AMD EPYC).", "RPBE single point on a slab in our DFT code, with a search for lower electronic states, 2 runs (72 to 74 atoms): 38 to 46 s each on 16 vCPUs (AMD EPYC, Intel Xeon).", "searches for saddles and their ends with a learned potential, and not DFT (74 atoms): 18 s on one shared H100.", "rev-vdW-DF2 force constants of an adsorbate by finite differences in our DFT code (74 atoms): 239 s on 16 vCPUs (Intel Xeon)."]}